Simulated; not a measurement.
{"formula": "MnPO4", "space_group": "Pnma", "property": "lattice thermal conductivity", "of": {"temperature_K": 600}, "method": {"name": "the phonons' Boltzmann equation by relaxation times, with three-phonon and isotope scattering but none by spins, and wave-like tunnelling between branches, on forces from r²SCAN+U", "program": "The DFT code and phono3py 4.13, with our own scripts for the force constants", "known_error": "In our tests near 300 K, some in PBEsol, crystals that were too anharmonic for this method or had imaginary modes came out at 0.3 to 4 times the measured value."}, "notes": ["The crystal is taken as perfectly ordered, and any mixing of its elements on one kind of site, as in a solid solution, would usually lower the conductivity, and greatly if their masses differ widely.", "The forces are those of the ferromagnetic state that was calculated, at 0 K. Heat that the spins carry is left out, and so is their scattering of phonons. That scattering would lower the lattice's part, above all where the spins are disordered. In our test at 300 K, MnF₂, MnO and MnTe, and NiO and Fe₂O₃ with a U, came out at 0.7 to 1.4 times their measured conductivities, but Cr₂O₃ at 3.4 times.", "An element's sites are numbered in the order in which the structure lists them.", "Wavevectors q are in the reciprocal axes of the conventional cell.", "The remaining notes are on the crystal's structure and ground state.", "A crystal with this formula and space group has been made, but this one began from another, predicted structure, and needn't have the same arrangement of atoms.", "In our tests on oxides, the gap in r²SCAN with a U missed measured ones by 0.5 eV on average, and was about as often too wide as too narrow.", "r²SCAN+U can choose the wrong magnetic order, or give one to a crystal that really has none."], "caution": "Some of these results are doubtful; see the notes after them.", "values": {"conductivity_W_per_m_K": null}, "structure": {"cell": {"a": 8.521, "b": 6.548, "c": 4.743}, "sites": [["Mn", "4a", 0, 0, 0], ["P", "4c", 0.1788, 0.25, 0.4611], ["O", "4c", 0.1244, 0.25, 0.767], ["O", "4c", 0.3635, 0.25, 0.4306], ["O", "8d", 0.1244, 0.0552, 0.3129]], "relaxed_in": "r²SCAN+U (U = 1.7 eV on Mn)", "starting_structure": "a calculated one from the Materials Project"}, "ground_state": {"method": "r²SCAN+U", "program": "dft", "energy_above_hull_meV_per_atom": 5, "magnetic_order": "ferromagnetic"}, "notes_on_the_results": {"notes": ["The conductivity isn't settled, since the fitted force constants give imaginary phonons, among them a long sound wave of 13i cm⁻¹ at q = (0, 0, 1/12) (in the Brillouin zone of Pnma), moving the atoms mostly along b, with 45% of its kinetic energy on O (21% on O3 and 12% on O1), 33% on Mn and 22% on P, so the crystal may be unstable at 0 K in this method, though the error from the fit or the k-points can be as large in a soft mode.", "With the imaginary modes simply left out, phono3py gives 2.9 W/(m K) at 600 K, as a mean over directions, with principal values from 2.5 to 3.1. That is by relaxation times and tunnelling, and without four-phonon scattering. It may be far off, and counts as no value. In our test in DFT, five real crystals with modes of up to 110i cm⁻¹ came out at 0.3 to 1.9 times their measured conductivities.", "A separate calculation of its harmonic spectrum, by frozen waves, found no imaginary mode at its own wavevectors.", "The remaining notes are on the crystal's structure and ground state.", "The crystal lies 5 meV per atom above another structure of this formula, one built by analogy with a form of MnAsO₄, in space group P2_1/c."]}, "run_times": {"this_property": ["Drawing of randomly displaced supercells: 2 s on 4 vCPUs (AMD EPYC).", "r²SCAN+U single point, 62 runs (spin-polarised): from 20 s (72 atoms, 2×2×2 k-mesh) to 1.7 min (120 atoms, 12 k-points) on 16 vCPUs, summing to 45 min.", "PBEsol+U single point, 4 runs (24 atoms, spin-polarised): from 9 s (24 k-points, light settings) to 15 s (36 k-points) on 4 vCPUs (AMD EPYC), summing to 47 s.", "PBEsol+U single point, 2 runs (24 atoms, spin-polarised): 11 s (144 k-points) and 26 s (192 k-points) on 16 vCPUs.", "PBEsol+U search for the lowest filling of the orbitals, 2 runs (24 atoms, 12 k-points, spin-polarised, light settings): 8 s each on 4 vCPUs (AMD EPYC).", "PBEsol+U relaxation (24 atoms, 72 k-points, spin-polarised, 6 steps): 15 s on 16 vCPUs (AMD EPYC).", "PBEsol+U single point with band energies, 2 runs (24 atoms, 144 k-points, spin-polarised): 16 s (bands at 9 k-points) and 34 s (bands at 110 k-points) on 16 vCPUs (AMD EPYC).", "PBEsol+U DFPT permittivity and Born charges with their ground state (24 atoms, 144 k-points, further k-points of its own for the field's response, spin-polarised): 1.7 min on 16 vCPUs (AMD EPYC).", "phono3py, harmonic phonons, after a fit of force constants to given forces (24 atoms, 225 q-points): 81 s on 16 vCPUs (AMD EPYC).", "phono3py, phonon Boltzmann transport by relaxation times with three-phonon scattering, after a fit of force constants to given forces (24 atoms, 225 q-points): 3.0 min on 16 vCPUs (AMD EPYC).", "Together these used 14 vCPU-hours."]}}